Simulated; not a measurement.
{"formula": "PbTiO4", "space_group": "I4_1md", "property": "Pockels effect", "method": {"name": "r²SCAN perturbation theory for χ⁽²⁾, the Raman tensors, the Born charges and the vibrations at Γ, in a clamped cell at 0 K and at low optical frequency", "program": "The DFT code, with our own scripts for combining those by Veithen, Gonze and Ghosez's formula", "known_error": "In our tests of χ⁽²⁾, from which the electrons' part follows, on 17 crystals with gaps over 1.5 eV in r²SCAN, a main entry was typically 15% from the one measured with infrared light and at worst 3 times it, in NaNO₂, and small entries were far rougher."}, "notes": ["The electrons' response keeps r²SCAN's own gap, which is about 1.5 eV on its k-mesh, though a mesh can miss the band edges. The electrons' part of r doesn't rest on the vibrations, and is given for its own best directions.", "Where a cation has a lone pair, as Pb, Bi and Sn can, r²SCAN can greatly overstate the polar distortion, as it did in PbTiO₃ and Sn₂P₂S₆.", "The values leave out spin–orbit coupling.", "The remaining notes are on the crystal's structure and ground state.", "The gap in r²SCAN is typically 20 to 30% too narrow, by our tests."], "values": {"largest_r_pm_per_V": null, "largest_n3r_pm_per_V": null, "largest_n3r_over_the_permittivity_along_the_field_pm_per_V": null, "largest_electrons_part_pm_per_V": 0.3, "refractive_indices_for_light_polarised": {"across c": 2.489, "along c": 2.737}}, "structure": {"cell": {"a": 6.745, "c": 6.41}, "sites": [["Pb", "4a", 0, 0, 0], ["Ti", "4a", 0, 0, 0.4947], ["O", "8b", 0, 0.3021, 0.5214], ["O", "8b", 0, 0.3105, 0.9758]], "relaxed_in": "r²SCAN", "starting_structure": "a calculated one from the Alexandria database"}, "ground_state": {"method": "r²SCAN", "program": "dft", "energy_above_hull_meV_per_atom": 75, "magnetic_order": "none"}, "notes_on_the_results": {"notes": ["No r is given. A polar vibration, at 16i cm⁻¹, is too near zero to tell whether the crystal would distort, since for such a vibration a real frequency under 35 cm⁻¹ can't be told from an imaginary one. That vibration's kinetic energy is 67% Ti, 18% O and 14% Pb."]}, "run_times": {"this_property": ["r²SCAN DFPT Raman tensors and χ⁽²⁾ with their ground state (12 atoms, 4×4×4 k-mesh, 6×6×6 k-mesh for the density and further k-points of its own for the field's response): 53 s on 16 vCPUs (AMD EPYC).", "r²SCAN DFPT Γ-point phonons, permittivity and Born charges with their ground state (12 atoms, 5×5×5 k-mesh, further k-points of its own for the field's response): 38 s on 16 vCPUs (AMD EPYC).", "r²SCAN DFPT Γ-point phonons with their ground state (12 atoms, 8×8×8 k-mesh): 85 s on 16 vCPUs (AMD EPYC).", "Together these used 47 vCPU-minutes."]}}